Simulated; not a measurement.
{"formula": "Bi2S6O21", "space_group": "P-1", "property": "point defect", "of": {"defect": "Pb on Bi's site", "site": ["Bi", "2i", 0.0821, 0.0927, 0.2639]}, "method": {"name": "r²SCAN supercell at one k-point, searched from several starting structures in PBEsol, relaxed in VASP, given its energies by single points in our DFT code, corrected for its size, and set against HSE06's band edges, with VASP's changes of energy in a larger supercell of 232 atoms", "program": "VASP 6.6.1 for the supercells' structures, with our DFT code for their energies, our DFT code for the band edges and the permittivity, and pydefect 0.10.1 for the correction", "known_error": "Twenty-four acceptors' levels were 0.26 eV from measured ones on average, and mostly too deep, and localised holes were up to 0.8 eV too deep; formation energies were 0.5 eV off for Schottky and Frenkel pairs, nearly all in halides, and a like calculation of neutral oxygen vacancies was 0.8 eV off; those tests had no larger supercell, with which 21 acceptors' error fell from 0.22 to 0.16 eV. All those tests but the oxygen vacancies' had VASP's energies for the supercells, and not our DFT code's. The cells weren't relaxed again in our DFT code, which would usually change the energies only slightly. A capture's relaxation and emission peak are more sensitive to that."}, "notes": ["Only the nearest neighbours are listed, so longer bonds may be left out. An element's sites are numbered in the order in which the structure lists them. In such a compound of Bi, HSE06's gap may be too wide as well as too narrow, and the levels' depths err with it. The edges' error also passes into the formation energies of charged states, and of those with a shallow or localised carrier.", "The remaining notes are on the crystal's structure and ground state.", "With spin–orbit coupling a gap in r²SCAN is usually too narrow, so it needn't be nearer the real one than the gap without."], "caution": "Some of these results are doubtful; see the notes after them.", "structure": {"cell": {"a": 6.623, "b": 10.239, "c": 11.66, "alpha": 90.78, "beta": 96.42, "gamma": 94.46}, "sites": [["Bi", "2i", 0.0821, 0.0927, 0.2639], ["Bi", "2i", 0.3326, 0.4138, 0.7196], ["S", "2i", 0.0812, 0.8112, 0.4512], ["S", "2i", 0.1413, 0.445, 0.2375], ["S", "2i", 0.172, 0.1672, 0.9297], ["S", "2i", 0.2023, 0.6686, 0.9063], ["S", "2i", 0.4268, 0.0694, 0.7733], ["S", "2i", 0.4586, 0.7022, 0.5398], ["O", "2i", 0.0028, 0.9106, 0.1304], ["O", "2i", 0.0054, 0.5087, 0.6904], ["O", "2i", 0.0236, 0.422, 0.1108], ["O", "2i", 0.0314, 0.8035, 0.569], ["O", "2i", 0.0747, 0.2476, 0.6344], ["O", "2i", 0.16, 0.9409, 0.42], ["O", "2i", 0.1761, 0.7761, 0.8259], ["O", "2i", 0.1834, 0.1666, 0.0529], ["O", "2i", 0.206, 0.2969, 0.8826], ["O", "2i", 0.2148, 0.3203, 0.2734], ["O", "2i", 0.2256, 0.703, 0.0254], ["O", "2i", 0.2433, 0.0081, 0.707], ["O", "2i", 0.2609, 0.7162, 0.442], ["O", "2i", 0.306, 0.5423, 0.2217], ["O", "2i", 0.3455, 0.5789, 0.8708], ["O", "2i", 0.3702, 0.0881, 0.9049], ["O", "2i", 0.3736, 0.6258, 0.6294], ["O", "2i", 0.4087, 0.0141, 0.2096], ["O", "2i", 0.4178, 0.3733, 0.5282], ["O", "2i", 0.4577, 0.1683, 0.426], ["O", "2i", 0.4846, 0.1992, 0.7338]], "relaxed_in": "r²SCAN", "starting_structure": "a calculated one from the Materials Project"}, "values": {"host_band_gap_eV": 5.95, "stable_charges": [0, -1], "further_charges_may_be_stable": true, "transition_levels": [{"charges": "0/-1", "above_valence_band_eV": 1.81, "below_conduction_band_eV": 4.14, "kind": "hole localised at the defect"}], "formation_energy_with_fermi_level_at_valence_band_top_eV": {"0": 0.75, "-1": 2.56}, "formation_energy_with_fermi_level_in_mid_gap_eV": -0.42, "growth_for_these_energies": {"favours_the_defect": "most", "chemical_potentials_from_elements_at_0_K_eV": {"Pb": -4.48, "Bi": -4.67}, "in_equilibrium_with": ["O₂ gas at 1000 K and 1 bar", "solid PbS₃O₁₀ from the Materials Project"]}, "unpaired_electrons": {"0": 1, "-1": 0}, "capture_of_a_carrier": {"charge_before": 0, "captures": "electron", "zero_phonon_line_eV": 4.14, "relaxation_energy_eV": 1.58, "mean_phonon_energy_meV": 79, "huang_rhys_factor": null, "classical_barrier_to_nonradiative_capture_eV": 1.04, "emission_peak_if_radiative_eV": 2.56, "emission_width_at_300_K_eV": 0.87}}, "ground_state": {"method": "r²SCAN", "program": "our DFT code", "energy_above_hull_meV_per_atom": 0, "magnetic_order": "none"}, "notes_on_the_results": {"notes": ["Charges from +1 to −1 were calculated, in a supercell of 116 atoms whose images lie 11.8 Å apart. There, at one mean-value k-point, away from Γ, VASP relaxed 67 defect structures with PBEsol, and then, with r²SCAN, the best at each charge that the defect held. A relaxation stops, often at its first step in the second functional, once it is predicted to gain under 4 meV more in the first or 8 meV in the second, and that gain is counted. One that runs out of steps may have up to 50 meV left. The size correction (after Kumagai and Oba) uses a static permittivity of 9.9 to 17.2 by axis. Each of two sites of Bi had its own search through the charges. The numbers here are for the site Bi1, on which the defect costs least in r²SCAN, to within 0.05 eV, at a charge of 0.", "Aligned by the mean electrostatic potential, HSE06's valence-band top lies 0.78 eV below r²SCAN's, and its conduction-band bottom 0.32 eV above r²SCAN's, whose gap is 4.86 eV with the supercell's settings. These values leave out spin–orbit coupling, which narrows the ground state's gap by 1.14 eV. Unless it is said below, a deep level stays put while those edges move, so its depth changes by that edge's shift.", "The formation energies and levels are from single points in our DFT code with r²SCAN, at the same k-point, on the structures that VASP relaxed: the perfect cell's and the defect's at charges of +1, 0 and −1, and also as the trapped hole distorts it. The elements' energies are our DFT code's too, as the chemical potentials are. The structures, the spins, the orbitals that decide which states count, the changes in the larger supercell and the relaxation that follows a capture are VASP's. So are r²SCAN's own gap and band edges above, and the energy by which the perfect crystal traps a carrier, which therefore compares only roughly with the energies here. Any other structure's energy is VASP's, plus the two codes' difference at the nearest of those charges.", "With r²SCAN, VASP also relaxed the states that are stable or nearly so in a larger supercell, of 232 atoms whose images lie 15.4 Å apart, and corrected them likewise. That changed their energies by −0.02 eV at 0 with the hole trapped and −0.02 eV at −1. The results include those changes, while the structures, the relaxation that follows a capture and any other state's energy are the first cell's. Counting from the valence-band top, the first cell alone gave (0/−1) at 1.81 eV.", "At the level (0/−1) the hole is localised on a pair of O that were 2.44 Å apart. Its energy is taken from the orbital that it empties, in the distorted cell with that orbital filled, since r²SCAN would spread it out, and moves with the valence-band top from r²SCAN to HSE06. It isn't known whether the defect can turn positive, since no starting structure put a second hole into the first one's distortion.", "At a charge of −1, it has 9 O at 2.52 to 2.96 Å, where Bi had 9 O at 2.38 to 2.99 Å. At a charge of 0 the defect has the localised hole. It is shared by two O, which close from 2.44 to 2.25 Å and hold 46% and 43% of its orbital.", "At a charge of 0 the defect can capture an electron from the conduction-band bottom, which frees 4.14 eV. The atoms then move, by 5.1 amu^½ Å in mass-weighted distance, and give 1.58 eV to phonons, so the emission peaks at 2.56 eV. Of that relaxation, 0.41 eV is the correction for the cell's size, mostly for the ions' polarisation beyond it. The motion and its forces are only those within the cell. By the forces that set off that motion, the phonons' mean energy is 79 meV, and so the Huang–Rhys factor is 20. That makes the band 0.83 eV wide at half its height in the cold, and 0.87 eV at 300 K. The two states' parabolas cross 1.0 eV up, which is the classical barrier to capture without light. Any error in HSE06's gap passes into these energies. Stiff modes rule the phonons' mean energy, and far softer ones the atoms' motion, so that Huang–Rhys factor can't be trusted. The electron is taken from its band's edge, though by this method it first traps itself in this crystal, by 2.13 eV, which would lower the zero-phonon line by as much. In our tests in GaN, this method's emission peaks were 0.15 to 0.9 eV too low.", "At a charge of +1 at least one starting structure didn't settle, or rearranged the whole cell, and is left out. Spin–orbit coupling is left out, and could move a level in the 6p shell of Pb by half an eV or more, though hardly one in its 6s shell.", "The levels on the other site are only for information, and are from r²SCAN's energies in the first supercell, counted from HSE06's valence-band top. On Bi2 it costs 0.11 eV more in mid-gap, and has (0/−1) at 1.64 eV.", "These further numbers aren't settled. A state at a charge of +1 isn't counted, since this method can't put a further, loosely held hole on the same footing as the trapped first one. If it is counted, then by r²SCAN's own states, at +1, 0 and −1, without the trapped one, (+1/0) lies 0.80 eV above the valence-band top.", "By this method a hole also traps itself in the perfect crystal, by 1.37 eV, so no more than the rest of its depth binds it to the defect.", "O₂ is taken as no richer than at 1000 K and 1 bar, and all else is at 0 K. With the Fermi level less than 3.39 eV below the conduction-band bottom its energy is below zero, so it would form until it had pushed the Fermi level back.", "The remaining notes are on the crystal's structure and ground state.", "The ground state's band edges weren't searched for again with spin–orbit coupling, so its gap with that may be too wide.", "Without spin–orbit coupling, a wide gap in r²SCAN of an oxide of Bi is typically within about 10% of the measured edge of absorption."]}, "run_times": {"this_property": ["Our DFT code, r²SCAN single point, 2 runs (58 atoms): 15 s (16 k-points) and 37 s (60 k-points) on 16 vCPUs (AMD EPYC).", "Our DFT code, r²SCAN single point, 5 runs (116 atoms, 1 k-point): from 34 s to 1.9 min (spin-polarised) on 4 vCPUs (Intel Xeon), summing to 5.3 min.", "Our DFT code, HSE06 single point with band energies (58 atoms, 8 k-points, bands at 4 k-points): 5.1 min on 32 vCPUs (AMD EPYC).", "Our DFT code, r²SCAN single point with band energies (58 atoms, 30 k-points, bands at 4 k-points): 27 s on 16 vCPUs (AMD EPYC).", "Our DFT code, r²SCAN single point with band energies (58 atoms, 30 k-points, bands at 12 k-points): 88 s on 4 vCPUs (Intel Xeon).", "Our DFT code, r²SCAN DFPT Γ-point phonons, permittivity and Born charges with their ground state (58 atoms, 16 k-points, further k-points of its own for the field's response): 5.3 min on 16 vCPUs (AMD EPYC).", "pydefect, finite-size charge corrections, 83 runs: 2 to 9 s each on 4 vCPUs, summing to 4.3 min.", "Its runs, timed or not, include those on the perfect crystal, and any on an element, but not those behind its hull of competing phases."]}}